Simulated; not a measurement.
{"step": "CH2CNH* → CH2CN* + H*", "face": "TaSi₂(10-12)", "about": "Part of a network of reactions for the thermal atomic layer deposition of TaSi2 on itself. The slab was cut from the crystal at rev-vdW-DF2's lattice (a = 4.800, c = 6.586 Å), and is 7.6 Å thick, with its lowest 52% of atoms held and Si outermost. In rev-vdW-DF2 it had the lowest surface energy of 24 endings of 6 low-index faces that aren't polar, each in its smallest cell, at chemical potentials midway between those of the film's equilibria with its two neighbouring solids. In rev-vdW-DF2's tests of this slab with Cl, CO and an adatom, a finer k-mesh than the energies' moved an energy of adsorption by up to 0.009 eV (0.6%), a wider cell (where the site was the same) by 0.01 eV (0.7%), and more held layers by 0.06 eV (3.8%), where the percentages are of those energies' mean size.", "method": "Plane-wave PAW DFT in our DFT code. rev-vdW-DF2 made the structures and vibrations, from starts that learned potentials proposed, and r²SCAN+rVV10, optB88-vdW and RPBE are single points on those structures. optB88-vdW is close kin to rev-vdW-DF2, so their agreement shows little, and RPBE has no dispersion, so it binds large fragments too weakly. A star marks what is adsorbed. Each fragment is alone in its cell on a clean face, where a film that grows is crowded and rough. Energies are electronic, with no zero-point energy unless they say so. The slab is Ta27Si60, with its lowest 45 atoms held, in a cell of 1.53 nm² by 22.5 Å, with a dipole correction. Its k-mesh is 2×2 shifted for structures and 3×3 shifted for energies, which are extrapolated from a Gaussian smearing of 0.2 eV. Each energy had a search for lower electronic states. rev-vdW-DF2's also tested for a magnet, and the other methods have spin only where it found one. Wavenumbers are with the slab held still, so by the reduced mass the stretch of a bond to one of its atoms is too low, by up to about half where that atom is much the lighter. Reactants and products are each at their lowest found, and apart, from runs that aren't among those timed here. Free molecules and solids were relaxed in rev-vdW-DF2 too, in cells and meshes of their own, and each method has one cutoff for them and the slab. Atoms count as bonded within 1.22 times the sum of their covalent radii plus 0.1 Å, and hollows of different stacking aren't told apart.", "search": "The learned potential PET-MAD began 18 scans and 40 guesses with the bonds half made, and refined the lowest, which it also tried at 24 other places. Another learned potential climbed from 32 copies of the lowest tops. DFT tried 4 of the lowest paths, and a lower one may exist. Moves between sites and conformers are taken to be faster than the step. One calculator jumped between all these structures, which is the likely cause of any warning on its trajectory's energy.", "known_errors": ["Against 15 barriers of small molecules on Ru, Rh, Ir and NiAl, derived from measurements (three are those of functionals that match molecular beams, one of them RPBE), the mean absolute error was 0.41 eV (46% of the mean size) in rev-vdW-DF2, 0.50 (55%) in r²SCAN+rVV10, 0.35 (39%) in optB88-vdW and 0.16 (18%) in RPBE. On average rev-vdW-DF2 put the 7 from the gas 0.56 eV (77%) too low, the 5 splittings on the surface 0.29 eV (31%) too low and the 3 recombinations 0.28 eV (22%) too high. In rev-vdW-DF2, 29 differences between them of over 0.2 eV (0.87 on average) were 58% off, and 86% had the right sign. So rev-vdW-DF2 missed our pass mark (0.2 eV and 25%, with differences under 50% off and 85% right in sign). RPBE met it. Trends between faces are barely tested. No measured case had a halogen, a precursor or a large ligand, or was on Mo or a silicide.", "A random 162 steps were searched again on PET-MAD alone, about three times as hard and from another seed. In rev-vdW-DF2 its top was over 0.1 eV lower (about 14% of a typical barrier) in 24, and that much higher in 11. Only 10 of the lower ones were converged saddles that lead to the products, and those were at most 0.5 eV lower.", "As a test of the program alone, VASP made r²SCAN+rVV10 single points on the same structures for 1099 steps of smaller fragments without spin. Its barriers differed from our DFT code's by a mean 0.004 eV (0.6% of their mean size), and by at most 0.03."], "outcome": "The top is a saddle that was converged on DFT's forces, with a negative curvature along its mode. DFT relaxations from its two sides gave the structures before and after it. Those could stop at 0.05 eV/Å, so either may be a shelf and no true minimum.", "top_above_the_reactants_eV": {"rev-vdW-DF2": 1.26, "r²SCAN+rVV10": 1.31, "optB88-vdW": 1.24, "RPBE": 1.32, "range": "0.08 eV, 6% of their mean size (0.07 eV without RPBE)"}, "top_above_the_free_molecule_eV": {"rev-vdW-DF2": -1.24, "r²SCAN+rVV10": -1.34, "optB88-vdW": -1.17, "RPBE": -0.12, "range": "1.22 eV, 126% of their mean size (0.17 eV without RPBE)", "signs": "agree"}, "reaction_energy_eV": {"rev-vdW-DF2": 0.2, "r²SCAN+rVV10": 0.22, "optB88-vdW": 0.18, "RPBE": 0.24, "range": "0.06 eV, 29% of their mean size (0.04 eV without RPBE)", "signs": "agree"}, "rates": {"about": "By transition-state theory, at kT/h over the highest in free energy of the top and the two sides, with no tunnelling, diffusion or count of equivalent paths. Where two fragments meet, a constant is per site, and is to be multiplied by both coverages. The adsorbate's atoms vibrate harmonically on a rigid slab, with imaginary modes and those under 50 cm⁻¹ raised to that, which understates the entropy of what is loosely bound.", "°C": [200, 300, 400], "forward": {"rev-vdW-DF2_zero_point_change_to_the_top_eV": -0.23, "rev-vdW-DF2_prefactor_over_the_top_at_300_°C_per_s": "1.4e+13", "log10_rate_constant_per_s": {"rev-vdW-DF2": [2.1, 4.1, 5.5], "r²SCAN+rVV10": [1.5, 3.6, 5.1], "optB88-vdW": [2.2, 4.2, 5.6], "RPBE": [1.4, 3.5, 5.0], "range": [0.8, 0.7, 0.6], "range_without_RPBE": [0.7, 0.6, 0.5]}}, "backward": {"rev-vdW-DF2_zero_point_change_to_the_top_eV": -0.08, "rev-vdW-DF2_prefactor_over_the_top_at_300_°C_per_s": "1.4e+13", "log10_rate_constant_per_s": {"rev-vdW-DF2": [2.6, 4.5, 5.9], "r²SCAN+rVV10": [2.4, 4.3, 5.7], "optB88-vdW": [2.6, 4.5, 5.9], "RPBE": [2.4, 4.3, 5.7], "range": [0.2, 0.2, 0.2], "range_without_RPBE": [0.2, 0.2, 0.2]}}, "from_the_gas": {"about": "Of an ideal gas that is trapped at every collision, and then either leaves or takes this step, on 15 sites a nm².", "collisions_per_site_and_s_at_10_Pa": [13000.0, 11000.0, 11000.0], "log10_chance_per_collision": {"rev-vdW-DF2": [0.0, 0.0, 0.0], "r²SCAN+rVV10": [0.0, 0.0, 0.0], "optB88-vdW": [0.0, 0.0, 0.0], "RPBE": [-3.0, -3.4, -3.6], "range": [3.0, 3.4, 3.6], "range_without_RPBE": [0.0, 0.0, 0.0]}}}, "in_rev-vdW-DF2": {"apart": {"CH2CNH*": "C to 1 Ta; C to 1 Si and 1 Ta; N to 1 Si and 1 Ta", "CH2CN*": "C to 1 Ta; C to 1 Si and 1 Ta; N to 1 Si and 1 Ta", "H*": "H to 1 Si and 1 Ta"}, "along_the_path": {"before": {"eV_against_the_top_on_the_structures_mesh": -1.23, "parting_N5–H6_Å": 1.03, "bonded": "C to 1 Ta; C to 1 Si and 1 Ta; N to 1 Si and 1 Ta"}, "top": {"eV_against_the_top_on_the_structures_mesh": 0.0, "parting_N5–H6_Å": 1.52, "bonded": "C to 1 Ta; C to 1 Si and 1 Ta; N to 1 Si and 1 Ta; H to 1 Si"}, "after": {"eV_against_the_top_on_the_structures_mesh": -0.66, "parting_N5–H6_Å": 3.21, "bonded": "C to 1 Ta; C to 1 Si and 1 Ta; N to 1 Si and 1 Ta; H to 1 Si"}}, "at_the_top": {"bonds_to_the_slab_Å": {"C1–Ta(s)": [2.61], "C4–Si(s)": [1.94], "C4–Ta(s)": [2.54], "N5–Si(s)": [1.8], "N5–Ta(s)": [2.31], "H6–Si(s)": [1.7]}, "own_bonds_Å": {"C1–H2": 1.09, "C1–H3": 1.09, "C1–C4": 1.39, "C4–N5": 1.42}, "bader_charge_e": -2.03, "bader_charges_e": {"C1": -0.17, "H2": 0.05, "H3": 0.04, "C4": -0.36, "N5": -1.46, "H6": -0.12}, "work_function_eV": {"clean": 4.94, "with_it": 4.74}, "d_band_centre_of_the_bonded_atoms_when_clean_eV": 0.59, "largest_move_of_a_slab_atom_Å": 0.37, "wavenumbers_cm-1": "1255i 209 233 306 314 389 498 614 683 688 823 920 948 1059 1315 1451 3027 3132", "structure_Å": "C1 0.00 0.00 1.33; H2 0.96 -0.25 1.78; H3 -0.88 -0.43 1.81; C4 -0.12 1.15 0.56; N5 -1.38 1.67 0.19; H6 -2.82 1.67 0.68; Ta(s) 0.54 -0.62 -1.14; Si(s) 1.36 1.98 -0.36; Ta(s) -2.37 0.57 -1.59; Si(s) -1.39 3.24 -0.69; Si(s) -4.40 1.71 0.06"}}, "notes": ["No barrier was sought between the gas and its adsorbed state."], "run_times": ["a search for a fragment's poses with the learned potential PET-MAD (93 atoms): 485 s on 16 vCPUs (Intel Xeon).", "a search for a step's saddles with the learned potential PET-MAD (93 atoms): 1,850 s on 16 vCPUs (Intel Xeon).", "rev-vdW-DF2 search for a saddle and its ends in our DFT code, with the learned potential PET-MAD choosing the steps, 2 runs (93 atoms): 905 to 909 s each on 16 vCPUs (AMD EPYC).", "rev-vdW-DF2 relaxation of a slab in our DFT code (87 atoms): 36 s on 16 vCPUs (AMD EPYC).", "rev-vdW-DF2 single point on a slab in our DFT code, with a search for lower electronic states, 3 runs (87 to 93 atoms): 24 to 317 s each on 16 vCPUs (AMD EPYC).", "r²SCAN+rVV10 single point on a slab in our DFT code, with a search for lower electronic states, 2 runs (87 to 93 atoms): 109 to 171 s each on 16 vCPUs (AMD EPYC).", "optB88-vdW single point on a slab in our DFT code, with a search for lower electronic states, 2 runs (87 to 93 atoms): 45 to 112 s each on 16 vCPUs (AMD EPYC, Intel Xeon).", "RPBE single point on a slab in our DFT code, with a search for lower electronic states, 2 runs (87 to 93 atoms): 39 to 54 s each on 16 vCPUs (AMD EPYC).", "searches for saddles and their ends with a learned potential, and not DFT (93 atoms): 12 s on one shared H100.", "rev-vdW-DF2 force constants of an adsorbate by finite differences in our DFT code (93 atoms): 3,459 s on 16 vCPUs (Intel Xeon)."]}